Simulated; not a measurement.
{"formula": "Ba3Ga2N4", "space_group": "C2/c", "property": "refractive index and optical absorption", "method": {"name": "r²SCAN by independent particles, moved to HSE06's gap, without excitons, local fields, phonons or spin–orbit coupling", "program": "dft", "known_error": "In our tests on 54 crystals with direct gaps over 1.2 eV, it missed the refractive index measured below the gap by 3% on average, while Abbe numbers were about a quarter too high, and absorption near the edge was often only half the measured."}, "notes": ["The onsets share the error of HSE06's gap. In our tests on 150 semiconductors to which it gave 1 to 4 eV, HSE06 missed the measured gap by 0.3 eV on average, and was up to about 1 eV too narrow in ionic ones.", "The remaining notes are on the crystal's structure and ground state.", "The gap in r²SCAN is typically 20 to 30% too narrow, by our tests."], "caution": "The crystal's structure or ground state is in some doubt; see the notes after the results.", "values": {"refractive_index_at_long_wavelengths": 2.5, "electronic_permittivity": 6.26, "refractive_index_at_589_nm": 2.71, "refractive_index_at_589_nm_by_polarisation": {"at 34° from c": 2.63, "along b": 2.72, "at 31° from a": 2.77}, "birefringence_at_long_wavelengths": 0.087, "birefringence_at_589_nm": 0.133, "abbe_number": null, "onset_of_direct_absorption_at_1_per_μm_eV": 2.71, "onset_above_band_gap_eV": 0.25, "onset_of_direct_absorption_at_10_per_μm_eV": 2.93, "direct_absorption_at_589_nm_per_μm": 0, "efficiency_of_an_ideal_solar_cell_0.5_μm_thick_by_direct_absorption_percent": 8.6}, "structure": {"cell": {"a": 12.019, "b": 9.069, "c": 5.94, "beta": 92.98}, "sites": [["Ba", "4e", 0, 0.1056, 0.25], ["Ba", "8f", 0.1267, 0.3654, 0.5727], ["Ga", "8f", 0.2081, 0.1181, 0.9289], ["N", "8f", 0.134, 0.3064, 0.0257], ["N", "8f", 0.1751, 0.0653, 0.6054]], "relaxed_in": "r²SCAN", "starting_structure": "a calculated one from the Alexandria database"}, "ground_state": {"method": "r²SCAN", "program": "dft", "energy_above_hull_meV_per_atom": 65, "magnetic_order": "none"}, "notes_on_the_results": {"notes": ["Every transition is moved up by 0.60 eV, which makes the least direct gap 2.47 eV, as in HSE06. That is also its band gap, to within 0.02 eV.", "The transition across r²SCAN's least direct gap, at Γ, is weak: its Kane energy 2|p|²/m is 0.13 eV, as a mean over polarisations. The first transition at that point whose mean Kane energy is 1 eV or more lies 0.32 eV higher.", "Some polarisation reaches 1 per μm at 2.68 eV, and at 2.77 eV all of them do, a spread of 0.09 eV. The first polarisation lies along b and the last nearly perpendicular to the ab plane, 90° apart.", "Up to 9 eV, the mean ε₂, smoothed by 0.1 eV, has a peak of 7.6 at 5.8 eV.", "The mean index rises by 0.2345 from 656 to 486 nm, for an Abbe number of 7.3, which doesn't count, since the crystal absorbs at or near those wavelengths.", "Sunlight (AM1.5G) offers 6.6 mA/cm² above the band gap of 2.46 eV, of which a film 500 nm thick on a mirror, with no reflection at its front, absorbs 4.3. With only the radiative loss of a perfect absorber with that gap, a film's efficiency would be 8.6%.", "The remaining notes are on the crystal's structure and ground state.", "The crystal lies 65 meV per atom above another structure of this formula, a measured one (COD 1005032) in space group Pnna."]}, "run_times": {"this_property": ["HSE06 single point with band energies (18 atoms, 36 k-points, bands at 6 k-points): 28 s on 16 vCPUs (AMD EPYC).", "r²SCAN single point with independent-particle optics (18 atoms, 54 k-points, 171 bands, k·p interpolation between the k-points): 54 s on 4 vCPUs (AMD EPYC).", "r²SCAN single point with independent-particle optics (18 atoms, 54 k-points, 1 k-point for the optics, 58 empty bands): 18 s on 4 vCPUs (AMD EPYC).", "Together these used 12 vCPU-minutes."]}}